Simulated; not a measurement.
{"formula": "FeNiAu", "space_group": "Imm2", "property": "plasma frequency and Fermi velocity", "method": {"name": "r²SCAN", "program": "The DFT code and BoltzTraP2 26.3.1", "known_error": "In our tests on 28 metals, its plasma frequencies missed the measured ones by 13% in the median and were mostly too high, most of all in the magnets Fe and FeSn, at 1.7 and 2.6 times the measured."}, "notes": ["BoltzTraP2 interpolated the bands from 766 irreducible k-points. The sums over the Fermi surface are at 300 K, without spin–orbit coupling. The plasma frequency is Drude's, unscreened. All electrons are taken to have one mean free path λ, which isn't calculated. Correlations that make electrons heavier are left out.", "These are the figures of the magnetic order that is given, and can change much with that order.", "The remaining notes are on the crystal's structure and ground state.", "r²SCAN puts the magnetic metals Cr, Fe and Co too low in energy beside many of their compounds, so one that has been made can seem unstable, most of all where that element is among its competing phases.", "r²SCAN can give a metal moments that are too large, or that the real one lacks, and can choose the wrong order."], "structure": {"cell": {"a": 2.922, "b": 3.246, "c": 8.534}, "sites": [["Fe", "2a", 0, 0, 0], ["Ni", "2a", 0, 0, 0.3688], ["Au", "2a", 0, 0, 0.6849]], "relaxed_in": "r²SCAN", "starting_structure": "a calculated one from the Alexandria database"}, "values": {"plasma_frequency_eV": 6.26, "rms_fermi_velocity_1e5_m_per_s": 6.13, "resistivity_times_mean_free_path_1e-16_ohm_m2": 10.5, "lowest_plasma_frequency_eV": 6.06, "highest_plasma_frequency_eV": 6.46, "resistivity_times_mean_free_path_along_best_axis_1e-16_ohm_m2": 10.2, "resistivity_times_mean_free_path_along_worst_axis_1e-16_ohm_m2": 10.8, "spin_polarisation_of_current_percent": 76}, "ground_state": {"method": "r²SCAN", "program": "dft", "energy_above_hull_meV_per_atom": 84, "magnetic_order": "ferromagnetic"}, "notes_on_the_results": {"notes": ["The plasma frequency is 6.46 eV along c, 6.27 along a and 6.06 along b, with a root mean square of 6.26.", "The resistivity times λ is 10.2 × 10⁻¹⁶ Ω m² along a, 10.7 along b and 10.8 along c, with a harmonic mean of 10.5.", "The mean plasma frequency is 5.88 eV for the majority spin and 2.17 eV for the minority spin, which add in squares. In these sums the two spins have 0.14 and 0.40 states per eV and atom, with root-mean-square velocities of 11.4 and 2.47 × 10⁵ m/s. With one relaxation time, the current's spin polarisation is 76%, in favour of the majority spin."]}, "run_times": {"this_property": ["r²SCAN single point with band energies, 3 runs (3 atoms, 5,400 k-points, spin-polarised): from 17 s (bands at 320 k-points) to 36 s (bands at 306 k-points) on 16 vCPUs, summing to 78 s.", "BoltzTraP2, band interpolation and Boltzmann transport, 2 runs (3 atoms, 6 bands): 12 s (306 irreducible k-points) and 16 s (766 irreducible k-points) on 4 vCPUs (AMD EPYC).", "Together these used 23 vCPU-minutes."]}}